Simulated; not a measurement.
{"fragment": "NH2NH", "formula": "H3N2", "covered_by": "F*, 12 in the cell, or 10.8 a nm²", "face": "Mo(321)", "about": "Part of a network of reactions for the thermal atomic layer deposition of Mo on itself. The slab was cut from the crystal at rev-vdW-DF2's lattice (a = 3.149 Å), and is 8.2 Å thick, with its lowest 45% of atoms held. It has narrow (110) terraces, between close-packed steps. In rev-vdW-DF2's tests of this slab with Cl, CO and an adatom, a finer k-mesh than the energies' moved an energy of adsorption by up to 0.02 eV (0.9%), a wider cell (where the site was the same) by 0.010 eV (0.5%), and more held layers by 0.007 eV (0.4%), where the percentages are of those energies' mean size.", "method": "Plane-wave PAW DFT in our DFT code. rev-vdW-DF2 made the structures and vibrations, from starts that learned potentials proposed, and r²SCAN+rVV10, optB88-vdW and RPBE are single points on those structures. optB88-vdW is close kin to rev-vdW-DF2, so their agreement shows little. RPBE has no dispersion, so it binds large fragments too weakly, to the slab and to each other. A star marks what is adsorbed. Energies are electronic, with no zero-point energy unless they say so. PET-MAD ran with D3 dispersion. The slab is Mo66, with its lowest 30 atoms held, in a cell of 1.11 nm² by 25 Å, with a dipole correction. Its k-mesh is 2×2 shifted for structures and 3×3 for energies, which are extrapolated from a Gaussian smearing of 0.2 eV. Each energy had a search for lower electronic states. rev-vdW-DF2's also tested for a magnet, and the other methods have spin only where it found one. In a bond or a structure the slab's atoms are marked (s) and the layer's (l), and z is from the slab's highest atom under the layer alone. Atoms count as bonded within 1.22 times the sum of their covalent radii plus 0.1 Å, and hollows of different stacking aren't told apart. Wavenumbers are with the slab held still, so by the reduced mass the stretch of a bond to one of its atoms is too low, by up to about half where that atom is much the lighter. The layer is held still too, so the stretch of a heavy atom's bond to one of its light atoms can be several times too low. The layer's copies are spectators, and whatever the equation names is added to them. Every structure has that same count, which stay whole on the slab but are arranged anew, and its energy is taken against the layer alone, as its own search arranged it, which needn't be the lowest way. What is added can squeeze the spectators into the rest of a small cell, which can cost more than on a wide face at this coverage. Only a metal atom that is added, bare or in a complex, may bond to spectators, and not if one of its ligands is their like. Any other bond to one counts as another species, and so as another step. Whether such a layer would form, or last at a process's temperature, isn't tested here.", "the_layer_alone_in_rev-vdW-DF2": {"copies_by_their_bonds": {"F to 2 Mo": 6, "F to 3 Mo": 6}}, "known_errors": ["Against 9 binding energies of H, O and small molecules on Ru, Rh and Ir, derived from measurements, the mean absolute error was 0.33 eV (29% of the mean size) in rev-vdW-DF2, 0.49 (43%) in r²SCAN+rVV10, 0.33 (29%) in optB88-vdW and 0.29 (25%) in RPBE. In rev-vdW-DF2, all of them were too strong. RPBE's error is mostly that of NH₃ and two alkanes, which it binds too weakly or not at all. In rev-vdW-DF2, 7 differences between them of over 0.2 eV (0.61 on average) were 25% off, and 100% had the right sign. So rev-vdW-DF2 missed our pass mark (0.2 eV and 25%, with differences under 50% off and 85% right in sign). Trends between faces are barely tested. No measured case had a halogen, a precursor or a large ligand, or was on Mo or a compound.", "That check is of clean faces. Among spectators only two values were checked, water's binding among O on Ru and CO's barrier to burning among O on Rh (with 0.44 of a layer, against the measured 0.5), and the mean absolute error was 0.18 eV (20% of the mean size) in rev-vdW-DF2, 0.33 (37%) in r²SCAN+rVV10, 0.18 (21%) in optB88-vdW and 0.27 (30%) in RPBE. These are too few for a pass.", "A lower arrangement may exist. A fragment that is no step's reactant has seldom had such a start.", "Of 161 random states and tops on covered faces, a search twice as long from another seed found one lower by over 0.1 eV for 29 (18%), by 1.12 eV at most, and only a higher one for 25. It found one for 1 of the 2 that had none.", "In 14 random cases with no spin in the narrower cells, VASP's r²SCAN+rVV10 gave the saddles' heights over their two ends within 0.008 eV of this program's on average (1.0% of their mean size), and 0.04 eV at worst."], "search": "The learned potential PET-MAD relaxed 68 starts, and then 32 changes to the lowest. Another learned potential relaxed the lowest again. DFT relaxed 4 of the proposed structures.", "reaction": "2 NH3(g) → NH2NH* + 1.5 H2(g)", "its_energy_eV": {"covered": {"rev-vdW-DF2": 0.43, "r²SCAN+rVV10": 0.5, "optB88-vdW": 0.43, "RPBE": 1.66, "range": "1.23 eV, 163% of their mean size (0.07 eV without RPBE)", "signs": "agree"}, "clean": {"rev-vdW-DF2": -0.35, "r²SCAN+rVV10": -0.35, "optB88-vdW": -0.36, "RPBE": 0.53}}, "rise_from_the_clean_face_eV": {"rev-vdW-DF2": 0.78, "r²SCAN+rVV10": 0.85, "optB88-vdW": 0.8, "RPBE": 1.12, "range": "0.34 eV, 38% of their mean size (0.07 eV without RPBE)", "signs": "agree"}, "in_rev-vdW-DF2": {"bonded": "N to 2 Mo; N to 1 Mo", "bonded_on_the_clean_face": "N to 2 Mo; N to 1 Mo", "bonds_to_the_slab_Å": {"N1–Mo(s)": [2.11, 2.2], "N3–Mo(s)": [2.26]}, "own_bonds_Å": {"N1–H2": 1.03, "N1–N3": 1.44, "N3–H4": 1.03, "N3–H5": 1.03}, "bader_charge_e": -0.29, "bader_charges_e": {"N1": -0.79, "H2": 0.4, "N3": -0.71, "H4": 0.42, "H5": 0.4}, "work_function_eV": {"the_layer_alone": 5.55, "with_it": 5.17}, "wavenumbers_cm-1": "252 283 390 425 521 641 796 960 1081 1217 1341 1574 3288 3326 3378", "to_the_nearest_spectators_Å": ["H4–F(l) 1.99", "H2–F(l) 2.08", "N3–F(l) 2.55"], "structure_Å": "N1 0.00 0.00 0.64; H2 -0.06 0.86 1.20; N3 0.75 -1.00 1.35; H4 1.73 -0.73 1.45; H5 0.33 -1.17 2.28; Mo(s) 0.22 -0.06 -1.55; Mo(s) -1.84 -0.76 -0.06; Mo(s) 0.19 -2.72 -0.01; F(l) 3.33 -1.08 0.32; F(l) -0.63 2.67 0.34; F(l) -1.45 -2.30 1.39"}, "run_times": ["a search for a fragment's layers with the learned potential PET-MAD (92 atoms): 2,393 s on 16 vCPUs (AMD EPYC).", "anneals by molecular dynamics, and relaxations with a learned potential, and not DFT (78 atoms): 131 s on one shared H100.", "relaxations with a learned potential, and not DFT, 2 runs (78 to 83 atoms): 2 s each on one shared H100.", "rev-vdW-DF2 relaxation of a slab in our DFT code, 8 runs (78 to 83 atoms): 88 to 220 s each on 16 vCPUs (AMD EPYC, Intel Xeon).", "rev-vdW-DF2 single point on a slab in our DFT code, with a search for lower electronic states, 3 runs (78 to 83 atoms): 23 to 564 s each on 16 vCPUs (AMD EPYC).", "a search for a fragment's poses with the learned potential PET-MAD (71 atoms): 134 s on 16 vCPUs (AMD EPYC).", "a search for a fragment's poses among spectators with the learned potential PET-MAD (83 atoms): 394 s on 16 vCPUs (Intel Xeon).", "r²SCAN+rVV10 single point on a slab in our DFT code, with a search for lower electronic states, 2 runs (78 to 83 atoms): 186 to 198 s each on 16 vCPUs (AMD EPYC).", "optB88-vdW single point on a slab in our DFT code, with a search for lower electronic states, 2 runs (78 to 83 atoms): 85 to 120 s each on 16 vCPUs (AMD EPYC, Intel Xeon).", "RPBE single point on a slab in our DFT code, with a search for lower electronic states, 2 runs (78 to 83 atoms): 56 to 66 s each on 16 vCPUs (AMD EPYC).", "rev-vdW-DF2 force constants of an adsorbate by finite differences in our DFT code (83 atoms): 507 s on 16 vCPUs (AMD EPYC)."]}